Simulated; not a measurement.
{"formula": "La3AgC", "space_group": "C2/m", "property": "relaxed structure and formation energy", "method": {"name": "r²SCAN", "program": "dft", "known_error": "On alloys and other crystals with few anions or none in our tests, it missed measured formation enthalpies by 0.05 eV per atom and volumes by 1.5% on average. Its competing phases and elements may have used any of our builds. Put on one zero, their energies agreed within 0.13 meV per atom in nine of ten, but about one magnetic run in fifty ended in another state."}, "notes": ["A learned potential took the relaxation's first steps, and DFT finished it. No distortion of lower symmetry was looked for, except any that an order of spins or orbitals brings, so the crystal may be unstable against one.", "In our tests the cohesive energies of 22 transition metals missed by 0.4 eV per atom on average, and a compound carries its elements' errors in proportion.", "The states at the Fermi level are averaged over about 0.1 eV.", "A label such as La1 counts that element's sites, in the structure's order.", "The formation energy is relative to double hcp La, fcc Ag and graphite.", "Our list of phases has no other structure of this formula, so none was compared."], "caution": "Some of these results are doubtful; see the notes after them.", "structure": {"cell": {"a": 14.029, "b": 3.843, "c": 10.666, "beta": 105.73}, "sites": [["La", "4i", 0.1263, 0, 0.1949], ["La", "4i", 0.1674, 0, 0.6055], ["La", "4i", 0.3534, 0, 0.1036], ["Ag", "4i", 0.4645, 0, 0.6151], ["C", "4i", 0.2597, 0, 0.8515]], "relaxed_in": "r²SCAN", "before_relaxation": {"source": "a calculated one from the Alexandria database", "space_group": "C2/m", "cell": {"a": 13.947, "b": 3.831, "c": 10.758, "beta": 105.89}, "sites": [["La", "4i", 0.1275, 0, 0.1923], ["La", "4i", 0.1672, 0, 0.6118], ["La", "4i", 0.3554, 0, 0.0995], ["Ag", "4i", 0.4611, 0, 0.6149], ["C", "4i", 0.2588, 0, 0.8509]]}}, "values": {"formation_energy_eV_per_atom": null, "energy_above_hull_meV_per_atom": null, "cohesive_energy_eV_per_atom": 4.68, "band_gap_eV": 0.0, "states_at_fermi_level_per_eV_per_atom": 0.64, "unenhanced_sommerfeld_coefficient_mJ_per_K2_per_mol_of_atoms": 1.51, "density_g_per_cm3": 6.44, "volume_Å3_per_atom": 27.68, "magnetic_order": "antiferromagnetic", "kind_of_order_is_decided_in_this_method": true, "net_moment_μB_per_formula_unit": 0.0, "dimensions_of_bonding": 3, "is_polar": false, "nearest_neighbours_Å": {"La–C": 2.59, "Ag–Ag": 2.89}, "neighbours": {"La1": "2 C at 2.63 Å (94° apart), 2 Ag at 3.29 Å and 7 La at 3.58 to 3.84 Å", "La2": "1 C at 2.59 Å, 4 Ag (2 at 3.21 and 2 at 3.46 Å) and 6 La (2 at 3.64, 2 at 3.73 and 2 at 3.84 Å)", "La3": "3 C (2 at 2.62 and 1 at 2.65 Å), 1 Ag at 3.37 Å and 9 La at 3.58 to 3.84 Å", "Ag": "1 Ag at 2.89 Å and 7 La at 3.21 to 3.46 Å", "C": "6 La at 2.59 to 2.65 Å [CLa₆ octahedron, angles 86 to 94°]"}, "lowest_mixture_of_other_formulas": [{"formula": "La2C", "space_group": "R-3m", "share_of_atoms": 0.6, "formation_energy_eV_per_atom": null, "structure_is_by_analogy": true}, {"formula": "LaAg", "space_group": "Pnma", "share_of_atoms": 0.4, "formation_energy_eV_per_atom": -0.268, "structure_is_by_analogy": true}], "energy_above_that_mixture_meV_per_atom": null}, "notes_on_the_results": {"notes": ["The hull is built from a list of measured and predicted phases of these elements, in the same method. Most of those were relaxed by a learned potential and then loosely by DFT, which in a few left the potential's cell as it was. Unlike the crystal, the competing phases and elements weren't searched for opposed orders of spins that no one atom holds, which could lower some of them.", "Through its 2 C, La1 shares an edge with 1 La, and corners with 8 La (La–C–La 88 to 180°). Through its 1 C, La2 shares corners with 5 La (La–C–La 88 to 180°). Through its 3 C, La3 shares edges with 3 La, and corners with 9 La (La–C–La 91 to 180°). That count leaves out Ag.", "Each spin is spread over several atoms or lies between them. The spin density's absolute value adds up to 0.89 μB per formula unit, and the moments within atomic spheres, without their signs, to 0.06. The state that counts as parallel spins has a net moment of 0.37 μB per formula unit, though part of that state's own spin density is opposed, so that its absolute value adds up to 0.76. DFT often gives a metal weak moments that the real one lacks, so this one's may not be real.", "In its magnetic order, a distortion strains the crystal by up to 0.2% and shifts atoms by up to 0.01 Å, which is averaged out in the structure that is given."]}, "run_times": {"relaxation_and_ground_state": ["The learned potential PET-MAD, first guess at the structure, which DFT may not use (10 atoms): 16 s on 4 vCPUs (AMD EPYC).", "r²SCAN single point, 2 runs (10 atoms): 14 s (120 k-points, light settings) and 36 s (36 k-points, spin-polarised) on 4 vCPUs (AMD EPYC).", "r²SCAN single point, 11 runs: from 14 s (10 atoms, 120 k-points, spin-polarised, light settings) to 62 s (20 atoms, 72 k-points, spin-polarised, light settings) on 16 vCPUs (AMD EPYC), summing to 6.0 min.", "r²SCAN relaxation, 2 runs (10 atoms): 20 s (144 k-points, 6 steps) and 89 s (160 k-points, spin-polarised, 7 steps) on 16 vCPUs (AMD EPYC).", "r²SCAN single point, 14 runs (spin-polarised, light settings): from 28 s (10 atoms, 80 k-points) to 5.3 min (20 atoms, 40 k-points) on 4 vCPUs (Intel Xeon), summing to 29 min.", "r²SCAN single point, 5 runs (20 atoms, spin-polarised): from 2.9 min to 7.6 min (both of those: 240 k-points) on 16 vCPUs (Intel Xeon), summing to 29 min.", "r²SCAN relaxation (20 atoms, 240 k-points, spin-polarised, 5 steps): 8.4 min on 16 vCPUs (Intel Xeon).", "r²SCAN single point with band energies (20 atoms, 240 k-points, bands at 265 k-points, spin-polarised): 11 min on 16 vCPUs (Intel Xeon).", "Together these used 17 vCPU-hours."]}}